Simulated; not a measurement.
{"formula": "V3TeCl7", "space_group": "P3m1", "property": "effective masses", "method": {"name": "r²SCAN+U+rVV10 without spin–orbit coupling or phonons, as the bare bands' conductivity masses, averaged over each edge's carriers at 300 K", "program": "The DFT code and BoltzTraP2 26.3.1"}, "notes": ["A carrier's mass is the harmonic mean over directions.", "The distance to the next band is the least at one k-point, among the states within 0.1 eV of the edge.", "The masses are averaged over magnetic domains.", "Spin–orbit coupling on its heavy atoms can change the masses markedly.", "The moments are held in their order, which a real crystal may have lost at 300 K. Another order, even of nearly the same energy, can halve or double a heavy mass.", "Values are capped at 50 mₑ. A heavier mass is only rough, and the interpolation's noise can make it far too light.", "These masses can depend strongly on the U, and with the same U two codes differed by a quarter in one of our tests. Real carriers in such a crystal may hop as small polarons, which are left out.", "The remaining notes are on the crystal's structure and ground state.", "In our tests on five chlorides and bromides, the gap in r²SCAN with a U was up to 1.5 eV too narrow.", "r²SCAN+U+rVV10 can choose the wrong magnetic order, or give one to a crystal that really has none."], "caution": "Some of these results are doubtful; see the notes after them.", "values": {"electron_mass_mₑ": "over 50", "electron_masses_by_direction_mₑ": {"in the ab plane": 40, "along c": "over 50"}, "electron_density_of_states_mass_mₑ": 19, "effective_density_of_conduction_states_at_300_K_per_cm3": 2.1e+21, "distance_to_the_next_conduction_band_of_its_spin_eV": 0.0, "hole_mass_mₑ": 49, "hole_masses_by_direction_mₑ": {"in the ab plane": 36, "along c": "over 50"}, "hole_density_of_states_mass_mₑ": 22, "effective_density_of_valence_states_at_300_K_per_cm3": 2.6e+21, "distance_to_the_next_valence_band_of_its_spin_eV": 0.01}, "structure": {"cell": {"a": 7.121, "c": 6.113}, "sites": [["V", "3d", 0.1646, 0.8354, 0], ["Te", "1a", 0, 0, 0.2897], ["Cl", "1b", "1/3", "2/3", 0.7637], ["Cl", "3d", 0.4933, 0.5067, 0.2074], ["Cl", "3d", 0.8408, 0.1592, 0.7838]], "relaxed_in": "r²SCAN+U+rVV10 (U = 1 eV on V)", "starting_structure": "a calculated one, made by putting other elements into a structure from the Materials Project or the Crystallography Open Database and relaxing it with the learned potential PET-OMat"}, "ground_state": {"method": "r²SCAN+U+rVV10", "program": "dft", "energy_above_hull_meV_per_atom": 143, "magnetic_order": "antiferromagnetic"}, "notes_on_the_results": {"notes": ["Electrons: 40.4 mₑ in the ab plane and 230 along c, with a harmonic mean of 56. Their density-of-states mass, with all bands and valleys, is 18.9 mₑ. At the edge's own wavevector, the next band of its spin lies 0.09 eV higher. Among the states within 0.1 eV of the edge, that vertical distance falls to zero.", "Holes: 35.7 mₑ in the ab plane and 170 along c, with a harmonic mean of 48.5. Their density-of-states mass, with all bands and valleys, is 22.0 mₑ. At the edge's own wavevector, the next band of its spin lies 0.07 eV lower. Among the states within 0.1 eV of the edge, that vertical distance falls to about 0.01 eV.", "The gap of these bands, 1.06 eV, is well under HSE06's, 2.22, but HSE06 can overstate the gaps of such compounds, so either may be the nearer.", "The magnetic cell is twice as large as the crystal's primitive cell. That folds the bands, so the next band can be the same one, brought from another wavevector.", "The remaining notes are on the crystal's structure and ground state.", "Another structure of this formula, one built by analogy with a form of Nb₃TeCl₇, in space group P-3m1, lies 6 meV per atom below the crystal.", "In its magnetic order, a distortion shifts atoms by up to 0.01 Å, which is averaged out in the structure that is given."], "on_the_method": {"known_error": "We have no test on magnets or on bands as narrow as its electrons' and holes', whose masses depend strongly on the functional and the U, and whose real carriers often hop as small polarons."}}, "run_times": {"this_property": ["r²SCAN+U+rVV10 single point with band energies, 5 runs (22 atoms, 108 k-points, spin-polarised): from 47 s (bands at 1 k-point) to 2.5 min (bands at 32 k-points) on 16 vCPUs, summing to 9.2 min.", "BoltzTraP2, band interpolation and Boltzmann transport (22 atoms, 14 bands, 96 irreducible k-points): 4 s on 4 vCPUs (AMD EPYC).", "Together these used 2.4 vCPU-hours."]}}